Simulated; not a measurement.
{"formula": "CoNi5Zn4", "space_group": "P4/mmm", "property": "relaxed structure and formation energy", "method": {"name": "r²SCAN", "program": "dft", "known_error": "On magnetic metals in our tests, it missed measured formation enthalpies by 0.08 eV per atom and volumes by 2% on average. Its competing phases and elements may have used any of our builds. Put on one zero, their energies agreed within 0.13 meV per atom in nine of ten, but about one magnetic run in fifty ended in another state."}, "notes": ["A learned potential took the relaxation's first steps, and DFT finished it. No distortion of lower symmetry was looked for, except any that an order of spins or orbitals brings, so the crystal may be unstable against one.", "The hull is built from a list of measured and predicted phases of these elements, in the same method. Most of those were relaxed by a learned potential and then loosely by DFT, which in a few left the potential's cell as it was.", "In our tests the cohesive energies of 22 transition metals missed by 0.4 eV per atom on average, and a compound carries its elements' errors in proportion.", "The states at the Fermi level are averaged over about 0.1 eV.", "A label such as Ni1 counts that element's sites, in the structure's order.", "The formation energy is relative to ferromagnetic fcc Co (lower in r²SCAN than its usual form), ferromagnetic fcc Ni and hcp Zn.", "Our list of phases has no other structure of this formula, so none was compared.", "r²SCAN puts the magnetic metals Cr, Fe and Co too low in energy beside many of their compounds, so one that has been made can seem unstable, most of all where that element is among its competing phases. In our tests, the formation energies of CoSb, Co₂P, Zr₂Co, HfCo₂, FeGe, FeSi and Cr₃Si lay about 0.1 to 0.2 eV per atom above measured ones, but those of Pt's alloys with Cr or Fe (CrPt₃, FePt, FePt₃ and Fe₃Pt) lay about as far below.", "r²SCAN can give a metal moments that are too large, or that the real one lacks, and can choose the wrong order."], "caution": "Some of these results are doubtful; see the notes after them.", "structure": {"cell": {"a": 2.618, "c": 16.633}, "sites": [["Co", "1a", 0, 0, 0], ["Ni", "1d", 0.5, 0.5, 0.5], ["Ni", "2h", 0.5, 0.5, 0.0958], ["Ni", "2h", 0.5, 0.5, 0.2995], ["Zn", "2g", 0, 0, 0.1991], ["Zn", "2g", 0, 0, 0.3998]], "relaxed_in": "r²SCAN", "before_relaxation": {"source": "a calculated one from the Alexandria database", "space_group": "P4/mmm", "cell": {"a": 2.65, "c": 16.899}, "sites": [["Co", "1a", 0, 0, 0], ["Ni", "1d", 0.5, 0.5, 0.5], ["Ni", "2h", 0.5, 0.5, 0.0948], ["Ni", "2h", 0.5, 0.5, 0.2987], ["Zn", "2g", 0, 0, 0.1979], ["Zn", "2g", 0, 0, 0.3994]]}}, "values": {"formation_energy_eV_per_atom": -0.18, "energy_above_hull_meV_per_atom": 28, "cohesive_energy_eV_per_atom": 3.57, "band_gap_eV": 0.0, "states_at_fermi_level_per_eV_per_atom": 0.43, "unenhanced_sommerfeld_coefficient_mJ_per_K2_per_mol_of_atoms": 1.01, "density_g_per_cm3": 8.94, "volume_Å3_per_atom": 11.4, "magnetic_order": "ferromagnetic", "kind_of_order_is_decided_in_this_method": false, "net_moment_μB_per_formula_unit": 2.91, "dimensions_of_bonding": 3, "is_polar": false, "nearest_neighbours_Å": {"Co–Ni": 2.44, "Ni–Zn": 2.49}, "neighbours": {"Co": "8 Ni at 2.44 Å and 4 Co at 2.62 Å [cuboctahedron]", "Ni1": "8 Zn at 2.49 Å and 4 Ni at 2.62 Å [cuboctahedron]", "Ni2": "4 Co at 2.44 Å, 4 Zn at 2.53 Å and 4 Ni at 2.62 Å [cuboctahedron]", "Ni3": "8 Zn at 2.49 Å and 4 Ni at 2.62 Å [cuboctahedron]", "Zn1": "8 Ni (4 at 2.49 and 4 at 2.53 Å) and 4 Zn at 2.62 Å [cuboctahedron]", "Zn2": "8 Ni at 2.49 Å and 4 Zn at 2.62 Å [cuboctahedron]"}, "shortest_distances_of_other_pairs_Å": {"Co–Zn": 3.31}, "lowest_mixture_of_other_formulas": [{"formula": "NiZn", "space_group": "P4/mmm", "share_of_atoms": 0.8, "formation_energy_eV_per_atom": -0.254, "structure_is_from": "the Materials Project"}, {"formula": "CoNi", "space_group": "Pmma", "share_of_atoms": 0.2, "formation_energy_eV_per_atom": -0.024, "structure_is_from": "our own calculations"}], "energy_above_that_mixture_meV_per_atom": 28}, "notes_on_the_results": {"notes": ["The relaxed crystal is itself among the listed phases, one from Alexandria.", "The magnetic order is undecided, since the lowest states are too close to rank with confidence."]}, "run_times": {"relaxation_and_ground_state": ["The learned potential PET-OMat, first guess at the structure, which DFT may not use (10 atoms): 10 s on 4 vCPUs (AMD EPYC).", "r²SCAN single point, 6 runs (10 atoms): from 13 s (484 k-points, light settings) to 47 s (784 k-points, spin-polarised) on 4 vCPUs (AMD EPYC), summing to 2.5 min.", "r²SCAN single point, 8 runs (spin-polarised): from 16 s (20 atoms, 242 k-points, light settings) to 55 s (40 atoms, 128 k-points, light settings) on 16 vCPUs, summing to 4.9 min.", "r²SCAN relaxation, 3 runs (spin-polarised): from 16 s (10 atoms, 392 k-points, 6 steps) to 43 s (20 atoms, 168 k-points, 6 steps) on 16 vCPUs (AMD EPYC), summing to 84 s.", "r²SCAN single point (20 atoms, 392 k-points, spin-polarised): 17 min on 16 vCPUs (AMD EPYC).", "r²SCAN relaxation (20 atoms, 392 k-points, spin-polarised, 6 steps): 5.9 min on 16 vCPUs (AMD EPYC).", "r²SCAN single point with band energies (10 atoms, 784 k-points, bands at 214 k-points, spin-polarised): 28 s on 16 vCPUs (AMD EPYC).", "Together these used 8.2 vCPU-hours."]}}